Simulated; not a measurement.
{"formula": "SrIrF5", "space_group": "C2/c", "property": "Bader charges", "method": {"name": "r²SCAN, with Bader's analysis of the density", "program": "our DFT code", "known_error": "In our tests on over 100 crystals, our DFT code's and VASP's mean charges of an element differed by 0.01 e in the median, and by about 0.3 e at most, in perchlorates, where our DFT code's match a calculation with all the electrons."}, "notes": ["Sites are numbered by element in the order of the structure's list, and are given only where an element's atoms differ by 0.05 e or more.", "A Bader charge is not an oxidation state: in a salt it's usually smaller, and in an alloy it also counts how the atoms share the space.", "Our own script averages the atoms' charges, and gives any maximum of the density on a bond between two like atoms of a non-metal or metalloid to those atoms.", "The values leave out spin–orbit coupling.", "The remaining notes are on the crystal's structure and ground state.", "In our tests on compounds of Rh, Ir, Pd, Pt or Au with oxygen or a halogen, the gap in r²SCAN was typically 30 to 50% narrower than HSE06's, which may itself be too wide.", "With spin–orbit coupling a gap in r²SCAN is usually too narrow, so it needn't be nearer the real one than the gap without."], "structure": {"cell": {"a": 9.494, "b": 6.921, "c": 7.804, "beta": 114.22}, "sites": [["Sr", "4e", 0, 0.4585, 0.25], ["Ir", "4a", 0, 0, 0], ["F", "4e", 0, 0.0863, 0.25], ["F", "8f", 0.0105, 0.2886, 0.9721], ["F", "8f", 0.229, 0.0237, 0.6176]], "relaxed_in": "r²SCAN", "starting_structure": "a calculated one from the Alexandria database"}, "values": {"mean_charges_e": {"Sr": 1.75, "Ir": 1.78, "F": -0.71}, "charges_of_unlike_sites_e": {"F1": -0.65, "F2": -0.73, "F3": -0.71}, "mean_basin_volumes_Å3": {"Sr": 16.9, "Ir": 14.7, "F": 16.1}}, "ground_state": {"method": "r²SCAN", "program": "our DFT code", "energy_above_hull_meV_per_atom": 94, "magnetic_order": "none"}, "notes_on_the_results": {"notes": ["The basins leave out 4% of the cell, where the density is under 0.001 electrons per bohr³."]}, "run_times": {"this_property": ["Our DFT code, r²SCAN single point with Bader charges (14 atoms, 192 k-points): 9 s on 16 vCPUs (AMD EPYC)."]}}